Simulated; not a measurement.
{"material": "amorphous Hf₆₁Ti₃₉ oxide", "family": "amorphous high-κ oxides", "design": {"base": "Hf", "second": "Ti", "second_percent": 39, "third": null, "third_percent": 0, "fourth": null, "fourth_percent": 0, "nitrogen": 0}, "nominal_atomic_percent": {"Hf": 20.33, "O": 66.67, "Ti": 13.0}, "method": "One cell of this glass, which learned potentials quenched from the melt and DFT then relaxed. One cell's values scatter about the glass's. Springs kept the hot anions from pairing. So fast a quench leaves more disorder than a real glass has, and the composition may really crystallise or unmix. VASP then calculated the cells in r²SCAN+rVV10 at one k-point, without spin. A cell counts as relaxed if no force is over 0.15 eV/Å. A learned potential proposes how the ions follow a strain or a field, and directions in which it slides are pinned. That can leave one cell's modulus a fifth too high. The moduli are Voigt's averages, an upper bound. Neighbours are counted within 1.32 times the cation's usual distance to its three nearest anions, and their means are over the cations. The mean bond length averages each kind of bond's median. The formation energy is from the elements' crystals and molecules, whose runs had their own cutoff and k-meshes, with no correction. The electrons' responses are plain r²SCAN's. The spectrum is of independent electrons on a finer mesh, with the empty bands raised by HSE06's shift. Tauc's line is fitted where α is 30,000 to 200,000 per cm, and no gap is given where it ends well below the cells' lowest transitions. The index is at 633 nm, from ε∞ in a finite field, with that spectrum's dispersion.", "check_against_measurements": {"summary": "Against measurements on dense films and bulk glasses of oxides and oxynitrides, this method's mean error, and its root-mean-square error in a change, were: density 1% low and 5% (45 cases); Young's modulus 18% low and 21% (29 cases); index 1% high and 3% (34 cases); dielectric constant κ 3% low and 37% (76 cases); Tauc gap 13% low and 23% (31 cases, and 1 with no value). Over amorphous materials of all sorts, they were 1% high and 2% for 50 bond lengths, and 1% high and 13% for 53 coordination numbers. No formation energy or thermal conductivity was compared.", "properties": {"density": {"bar": "met", "least_change_taken_as_resolved": "12%"}, "Young's modulus": {"bar": "missed, with an error in a change of 21% (23% among films), against a bar of 11% and 64% for predicting no change", "least_change_taken_as_resolved": "26%"}, "refractive index": {"bar": "missed, with an error in a change of 4.1% among films, against a bar of 3.5% and 19% for predicting no change", "least_change_taken_as_resolved": "7%"}, "dielectric constant κ": {"bar": "missed, with an error in a change of 37% (45% among films), against a bar of 15% and 90% for predicting no change", "least_change_taken_as_resolved": "57%"}, "Tauc gap": {"bar": "missed, with an error in a change of 23%, against a bar of 9% and 39% for predicting no change", "least_change_taken_as_resolved": "26%"}, "mean bond length": {"bar": "missed, with an error in a change of 2.7% among films, against a bar of 2% and 22% for predicting no change", "least_change_taken_as_resolved": "4%"}, "mean coordination number": {"bar": "missed, with an error in a change of 13% (15% among films), against a bar of 10% and 69% for predicting no change", "least_change_taken_as_resolved": "17%"}}}, "atoms_in_the_cell": {"Hf": 21, "O": 68, "Ti": 13}, "density_g_per_cm3": 7.325, "youngs_modulus_gpa": 128.608, "mean_coordination": 6.059, "mean_bond_length_angstrom": 2.056, "formation_energy_ev_per_atom": -3.561, "bulk_modulus_gpa": 125.657, "shear_modulus_gpa": 48.37, "failures": [], "structure_from_the_learned_potential": {"cubic_cell_side_angstrom": 10.756, "positions_angstrom": {"Hf": [[4.528, 10.2, 7.008], [6.421, 0.952, 4.166], [9.625, 2.113, 2.783], [2.866, 2.002, 7.558], [3.247, 6.688, 0.857], [3.481, 7.134, 5.779], [6.556, 2.414, 7.248], [0.608, 9.501, 1.966], [1.346, 6.409, 3.421], [9.59, 0.623, 6.38], [2.817, 9.805, 9.852], [4.358, 3.886, 4.626], [5.88, 8.671, 2.603], [1.562, 1.019, 4.613], [1.855, 6.484, 8.653], [6.866, 3.42, 2.082], [0.311, 8.412, 5.793], [9.101, 7.293, 3.071], [3.707, 0.972, 2.174], [10.391, 3.787, 8.187], [8.287, 10.347, 1.164]], "O": [[10.03, 0.344, 1.98], [2.806, 5.295, 10.18], [7.79, 2.368, 3.604], [9.319, 2.02, 7.946], [0.115, 5.415, 9.535], [3.785, 2.913, 9.14], [0.845, 3.965, 0.848], [8.822, 5.202, 7.926], [1.311, 2.704, 8.949], [0.646, 10.355, 5.619], [1.895, 7.804, 1.849], [7.165, 6.863, 6.403], [0.82, 4.359, 3.833], [7.313, 6.982, 2.036], [2.647, 5.452, 4.903], [5.629, 2.578, 5.307], [2.029, 7.941, 4.599], [1.909, 7.808, 7.05], [3.673, 0.02, 0.5], [8.947, 3.95, 1.902], [8.581, 6.048, 10.616], [8.204, 5.722, 4.337], [10.516, 8.681, 3.633], [4.856, 10.341, 3.058], [1.257, 4.99, 7.338], [3.067, 2.693, 1.086], [2.053, 10.648, 2.924], [7.681, 1.245, 6.014], [6.855, 9.684, 7.754], [5.12, 5.63, 5.645], [5.959, 10.175, 5.43], [2.708, 0.02, 8.155], [9.451, 8.69, 1.36], [7.366, 10.326, 2.925], [6.215, 6.976, 9.274], [3.796, 6.163, 7.72], [10.11, 1.464, 4.624], [10.431, 6.169, 2.055], [0.897, 9.917, 10.669], [6.901, 2.091, 9.204], [0.257, 7.769, 9.251], [5.068, 7.355, 1.072], [5.887, 4.715, 3.392], [4.936, 8.233, 6.573], [1.139, 2.324, 6.277], [8.548, 8.348, 9.262], [3.258, 3.531, 6.284], [10.082, 4.185, 6.068], [2.773, 5.328, 2.312], [3.228, 0.547, 5.744], [7.259, 8.109, 4.172], [5.468, 2.044, 2.551], [3.072, 2.568, 3.709], [8.963, 0.086, 10.028], [0.879, 2.092, 2.776], [9.438, 3.452, 10.079], [6.26, 4.687, 0.583], [9.857, 7.224, 7.048], [6.66, 9.327, 0.411], [7.978, 1.745, 1.009], [4.969, 1.325, 7.536], [8.874, 9.467, 5.857], [10.457, 10.136, 7.878], [2.798, 7.805, 9.968], [10.457, 6.59, 4.79], [4.727, 9.438, 9.032], [6.189, 4.38, 7.655], [4.863, 7.417, 3.847]], "Ti": [[9.966, 4.855, 0.621], [2.521, 3.435, 10.206], [10.165, 9.455, 9.431], [9.424, 6.728, 8.933], [1.366, 4.148, 5.695], [8.489, 1.896, 9.849], [6.385, 6.316, 4.424], [9.129, 5.775, 6.043], [1.841, 3.556, 2.364], [5.646, 6.041, 7.566], [6.449, 8.868, 9.349], [6.756, 6.34, 0.364], [7.181, 8.858, 6.066]]}}, "structure_relaxed_by_dft": {"cubic_cell_side_angstrom": 10.736, "positions_angstrom": {"Hf": [[4.518, 10.189, 6.985], [6.404, 0.964, 4.173], [9.605, 2.138, 2.778], [2.854, 1.988, 7.541], [3.237, 6.666, 0.864], [3.494, 7.117, 5.753], [6.584, 2.394, 7.243], [0.615, 9.489, 1.97], [1.333, 6.401, 3.416], [9.576, 0.628, 6.355], [2.824, 9.782, 9.832], [4.349, 3.875, 4.599], [5.876, 8.672, 2.598], [1.545, 1.041, 4.599], [1.865, 6.484, 8.637], [6.847, 3.398, 2.051], [0.327, 8.401, 5.779], [9.075, 7.287, 3.067], [3.697, 0.951, 2.176], [10.362, 3.776, 8.18], [8.277, 10.341, 1.173]], "O": [[10.004, 0.338, 2.011], [2.792, 5.281, 10.164], [7.77, 2.379, 3.592], [9.213, 2.05, 7.909], [0.108, 5.418, 9.528], [3.791, 2.915, 9.1], [0.836, 3.961, 0.847], [8.803, 5.204, 7.925], [1.301, 2.693, 8.942], [0.637, 10.34, 5.593], [1.875, 7.773, 1.845], [7.163, 6.857, 6.396], [0.817, 4.327, 3.825], [7.281, 6.943, 2.058], [2.638, 5.443, 4.902], [5.628, 2.592, 5.314], [2.042, 7.93, 4.581], [1.923, 7.8, 7.035], [3.7, 10.725, 0.505], [8.906, 3.961, 1.89], [8.562, 6.046, 10.599], [8.192, 5.714, 4.332], [10.518, 8.642, 3.631], [4.826, 10.305, 3.078], [1.258, 4.971, 7.345], [3.044, 2.657, 1.063], [2.039, 10.624, 2.928], [7.668, 1.219, 5.969], [6.85, 9.671, 7.743], [5.119, 5.602, 5.622], [5.947, 10.15, 5.416], [2.704, 0.024, 8.141], [9.419, 8.671, 1.384], [7.332, 10.318, 2.92], [6.212, 6.964, 9.253], [3.804, 6.143, 7.701], [10.1, 1.481, 4.61], [10.408, 6.151, 2.048], [0.906, 9.903, 10.66], [6.84, 2.085, 9.221], [0.266, 7.773, 9.223], [5.052, 7.355, 1.073], [5.871, 4.697, 3.367], [4.951, 8.213, 6.55], [1.102, 2.311, 6.301], [8.548, 8.352, 9.253], [3.224, 3.5, 6.237], [10.065, 4.184, 6.065], [2.776, 5.303, 2.323], [3.21, 0.562, 5.735], [7.256, 8.101, 4.156], [5.446, 2.038, 2.548], [3.071, 2.539, 3.683], [8.953, 0.105, 10.022], [0.881, 2.073, 2.744], [9.414, 3.445, 10.064], [6.23, 4.683, 0.57], [9.864, 7.201, 7.038], [6.66, 9.288, 0.426], [7.963, 1.748, 1.021], [4.979, 1.312, 7.506], [8.873, 9.441, 5.853], [10.449, 10.169, 7.877], [2.792, 7.786, 9.963], [10.445, 6.57, 4.783], [4.717, 9.408, 9.003], [6.204, 4.358, 7.619], [4.86, 7.389, 3.838]], "Ti": [[9.945, 4.867, 0.62], [2.524, 3.424, 10.174], [10.16, 9.46, 9.42], [9.417, 6.728, 8.92], [1.363, 4.146, 5.696], [8.446, 1.904, 9.835], [6.367, 6.283, 4.381], [9.111, 5.771, 6.039], [1.836, 3.539, 2.346], [5.655, 6.021, 7.546], [6.44, 8.858, 9.33], [6.737, 6.336, 0.363], [7.162, 8.835, 6.048]]}}, "run_times": ["melt and quench on the learned potential PET-MAD-S 1.6, 4 runs (99 to 102 atoms): 3,367 to 4,550 s each on 4 vCPUs (Intel Xeon).", "r²SCAN+rVV10 relaxation in VASP, 6 runs (99 to 102 atoms): 346 to 3,663 s each on 16 vCPUs (AMD EPYC, Intel Xeon).", "r²SCAN response to a field in VASP, 4 runs (99 to 102 atoms): 944 to 1,798 s each on 16 vCPUs (AMD EPYC, Intel Xeon).", "r²SCAN+rVV10 force constants in VASP, 4 runs (99 to 102 atoms): 706 to 1,982 s each on 16 vCPUs (AMD EPYC, Intel Xeon).", "r²SCAN+rVV10 elastic constants in VASP, 5 runs (99 to 102 atoms): 1,072 to 2,929 s each on 16 vCPUs (AMD EPYC, Intel Xeon).", "HSE06 levels in VASP, 4 runs (99 to 102 atoms): 196 to 317 s each on 16 vCPUs (AMD EPYC, Intel Xeon).", "r²SCAN optical spectrum in VASP, 4 runs (99 to 102 atoms): 543 to 970 s each on 16 vCPUs (AMD EPYC, Intel Xeon).", "melt and quench on the learned potential PET-MAD-S 1.6 (with VASP's single points, to correct its pressure), 2 runs (99 atoms): 9,377 to 10,310 s each on 4 vCPUs (AMD EPYC).", "r²SCAN+rVV10 elastic constants in VASP, with no result: 1,361 s on 16 vCPUs (AMD EPYC)."]}